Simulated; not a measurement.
{"material": "amorphous Si₃₆Ge₈Se₅₆", "family": "selector and phase-change alloys", "design": {"base": "Se", "second": "Si", "second_percent": 36, "third": "Ge", "third_percent": 8, "fourth": null, "fourth_percent": 0}, "nominal_atomic_percent": {"Ge": 8.0, "Se": 56.0, "Si": 36.0}, "method": "A learned potential (a NEP) cooled 6 melts of about 100 atoms (starting temperature 1200 K) at 0.7 K/ps, under 0.3 GPa, and another, PET-MAD, annealed them. r²SCAN+rVV10 then relaxed each glass's atoms and volume at 0 K. The melts were cooled under a load, which was chosen to bring six trial glasses near their measured densities. So fast a quench leaves more disorder than a real glass has, and the composition may really crystallise or unmix. VASP then calculated the cells in r²SCAN+rVV10 at one k-point, without spin. A cell counts as relaxed if no force is over 0.15 eV/Å. A learned potential proposes how the ions follow a strain or a field, and directions in which it slides are pinned. That can leave one cell's modulus a fifth too high. The moduli are Voigt's averages, an upper bound. Neighbours are counted within 0.4 Å of the sum of their covalent radii but not across four-membered rings, and their means are over the atoms. The mean bond length averages each kind of bond's median. The formation energy is from the elements' crystals and molecules, whose runs had their own cutoff and k-meshes, with no correction. The electrons' responses are plain r²SCAN's. The spectrum is of independent electrons on a finer mesh, with the empty bands raised by HSE06's shift. Tauc's line is fitted where α is 100,000 to 400,000 per cm. The index is at 1550 nm, from that spectrum alone. The index leaves out the defects' absorption, below the Tauc gap or under 0.25 eV in r²SCAN. A nearly gapless cell's index can be a fifth from the others'.", "check_against_measurements": {"summary": "Against measurements on chalcogenide films and glasses, this method's mean error, and its root-mean-square error in a change, were: density 3% low and 4% (32 cases, and 1 with no value); Young's modulus 14% low and 20% (32 cases); index 7% high and 11% (18 cases); dielectric constant κ 4% high and 24% (8 cases, and 2 with no value); Tauc gap 22% low and 29% (27 cases). Over amorphous materials of all sorts, they were 1% high and 2% for 50 bond lengths, and 1% high and 13% for 53 coordination numbers. Between like materials the Tauc gap did no better than predicting no change. There were too few cases to judge dielectric constant κ. No formation energy or thermal conductivity was compared.", "properties": {"density": {"bar": "met", "least_change_taken_as_resolved": "10%"}, "Young's modulus": {"bar": "missed, with an error in a change of 20%, against a bar of 13% and 44% for predicting no change", "least_change_taken_as_resolved": "22%"}, "refractive index": {"bar": "missed, with an error in a change of 11%, against a bar of 3.5% and 22% for predicting no change", "least_change_taken_as_resolved": "13%"}, "mean bond length": {"bar": "missed, with an error in a change of 2.7% among films, against a bar of 2% and 22% for predicting no change", "least_change_taken_as_resolved": "4%"}, "mean coordination number": {"bar": "missed, with an error in a change of 13% (15% among films), against a bar of 10% and 69% for predicting no change", "least_change_taken_as_resolved": "17%"}}, "failed": {"Tauc gap, between like materials": "an error in a change of 29%, against a bar of 9% and 24% for predicting no change"}}, "remarks": ["Tauc's line is fitted to the cells' mean r²SCAN spectrum of independent electrons, raised by that much, where α is 100,000 to 400,000 cm⁻¹."], "density_g_per_cm3": {"mean": 3.46, "standard_error": 0.045, "cells": 6}, "youngs_modulus_gpa": {"mean": 22.019, "standard_error": 1.607, "cells": 6}, "refractive_index": {"mean": 2.432, "standard_error": 0.031, "cells": 4}, "static_dielectric_constant": {"mean": 7.675, "standard_error": 0.346, "cells": 3}, "tauc_gap_ev": {"mean": 1.923, "standard_error": 0.037, "cells": 4}, "mean_coordination": {"mean": 2.86, "standard_error": 0.012, "cells": 6}, "mean_bond_length_angstrom": {"mean": 2.334, "standard_error": 0.002, "cells": 6}, "formation_energy_ev_per_atom": {"mean": -0.283, "standard_error": 0.003, "cells": 6}, "reuss_lower_bound_on_youngs_modulus_gpa": 19.88, "neighbours": {"Ge": {"Ge": {"number": 0.583, "median_distance_angstrom": 2.523}, "Se": {"number": 1.646, "median_distance_angstrom": 2.503}, "Si": {"number": 1.104, "median_distance_angstrom": 2.421}}, "Se": {"Ge": {"number": 0.235, "median_distance_angstrom": 2.503}, "Si": {"number": 1.821, "median_distance_angstrom": 2.295}}, "Si": {"Ge": {"number": 0.245, "median_distance_angstrom": 2.421}, "Se": {"number": 2.833, "median_distance_angstrom": 2.295}, "Si": {"number": 0.926, "median_distance_angstrom": 2.364}}}, "spectrum": {"note": "Near and below the gap it includes the defect states that so fast a quench leaves.", "photon_energy_ev": [0.9, 1.4, 1.9, 2.4, 2.9, 3.4, 3.9, 4.4, 4.9], "epsilon_2": [1.281, 0.427, 0.467, 1.113, 2.296, 3.497, 5.159, 6.092, 7.267]}, "notes_on_the_results": {"remarks": ["Cell 4 gave no response to a field. The electrons didn't reach self-consistency.", "HSE06's highest filled and lowest empty levels at Γ, which may be a defect's, lie 1.69, 1.47, 1.09, 0.69 eV apart in the cells. It puts the six levels on each side of the gap 0.48 eV further apart, on average, than r²SCAN does.", "The cells' own indices are 2.338, 2.449, 2.468, 2.469, and those cells' mean density is 3.473 g/cm³."]}, "run_times": ["melt and quench on a learned NEP in LAMMPS, and an anneal on PET-MAD-S 1.6, 6 runs (100 atoms): 736 to 1,234 s each on 4 vCPUs (AMD EPYC, Intel Xeon).", "r²SCAN+rVV10 relaxation in VASP, 6 runs (100 atoms): 340 to 2,142 s each on 16 vCPUs (AMD EPYC, Intel Xeon).", "r²SCAN response to a field in VASP, 3 runs (100 atoms): 1,290 to 1,538 s each on 16 vCPUs (AMD EPYC, Intel Xeon).", "r²SCAN+rVV10 force constants in VASP, 3 runs (100 atoms): 477 to 768 s each on 16 vCPUs (AMD EPYC, Intel Xeon).", "r²SCAN+rVV10 elastic constants in VASP, 6 runs (100 atoms): 780 to 1,358 s each on 16 vCPUs (AMD EPYC).", "HSE06 levels in VASP, 4 runs (100 atoms): 124 to 275 s each on 16 vCPUs (AMD EPYC, Intel Xeon).", "r²SCAN optical spectrum in VASP, 4 runs (100 atoms): 415 to 584 s each on 16 vCPUs (AMD EPYC).", "r²SCAN response to a field in VASP, with no result: 7,107 s on 16 vCPUs (AMD EPYC)."]}